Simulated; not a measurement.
{"formula": "ScHf2Co9", "space_group": "R-3m", "property": "relaxed structure and formation energy", "method": {"name": "r²SCAN", "program": "dft", "known_error": "On magnetic metals in our tests, it missed measured formation enthalpies by 0.08 eV per atom and volumes by 2% on average. Its competing phases and elements may have used any of our builds. Put on one zero, their energies agreed within 0.13 meV per atom in nine of ten, but about one magnetic run in fifty ended in another state."}, "notes": ["A learned potential took the relaxation's first steps, and DFT finished it. No distortion of lower symmetry was looked for, except any that an order of spins or orbitals brings, so the crystal may be unstable against one.", "The values with spin–orbit coupling rest on a further run, with no atom moved and the spins started along c. All the others leave it out.", "The hull is built from a list of measured and predicted phases of these elements, in the same method. Most of those were relaxed by a learned potential and then loosely by DFT, which in a few left the potential's cell as it was.", "In our tests the cohesive energies of 22 transition metals missed by 0.4 eV per atom on average, and a compound carries its elements' errors in proportion.", "The states at the Fermi level are averaged over about 0.1 eV.", "A label such as Co1 counts that element's sites, in the structure's order.", "The formation energy is relative to hcp Sc (ferromagnetic in r²SCAN, unlike the real metal; the moments lower that metal by about 40 meV per Sc atom), hcp Hf and ferromagnetic fcc Co (lower in r²SCAN than its usual form).", "Our list of phases has no other structure of this formula, so none was compared.", "r²SCAN puts the magnetic metals Cr, Fe and Co too low in energy beside many of their compounds, so one that has been made can seem unstable, most of all where that element is among its competing phases. In our tests, the formation energies of CoSb, Co₂P, Zr₂Co, HfCo₂, FeGe, FeSi and Cr₃Si lay about 0.1 to 0.2 eV per atom above measured ones, but those of Pt's alloys with Cr or Fe (CrPt₃, FePt, FePt₃ and Fe₃Pt) lay about as far below.", "r²SCAN can give a metal moments that are too large, or that the real one lacks, and can choose the wrong order."], "structure": {"cell": {"a": 4.821, "c": 23.574}, "sites": [["Sc", "3a", 0, 0, 0], ["Hf", "6c", 0, 0, 0.1403], ["Co", "3b", 0, 0, 0.5], ["Co", "6c", 0, 0, 0.332], ["Co", "18h", 0.167, 0.833, 0.2496]], "relaxed_in": "r²SCAN", "before_relaxation": {"source": "a calculated one from the Alexandria database", "space_group": "R-3m", "cell": {"a": 4.816, "c": 23.692}, "sites": [["Sc", "3a", 0, 0, 0], ["Hf", "6c", 0, 0, 0.1388], ["Co", "3b", 0, 0, 0.5], ["Co", "6c", 0, 0, 0.3354], ["Co", "18h", 0.1638, 0.8362, 0.2496]]}}, "values": {"formation_energy_eV_per_atom": -0.191, "energy_above_hull_meV_per_atom": 44, "cohesive_energy_eV_per_atom": 5.13, "band_gap_eV": 0.0, "states_at_fermi_level_per_eV_per_atom": 0.98, "unenhanced_sommerfeld_coefficient_mJ_per_K2_per_mol_of_atoms": 2.31, "density_g_per_cm3": 9.79, "volume_Å3_per_atom": 13.18, "magnetic_order": "ferromagnetic", "kind_of_order_is_decided_in_this_method": true, "net_moment_μB_per_formula_unit": 11.63, "formation_energy_with_spin_orbit_eV_per_atom": -0.194, "band_gap_with_spin_orbit_eV": 0.0, "states_at_fermi_level_with_spin_orbit_per_eV_per_atom": 0.99, "dimensions_of_bonding": 3, "is_polar": false, "nearest_neighbours_Å": {"Co–Co": 2.39, "Hf–Co": 2.76, "Sc–Co": 2.78}, "neighbours": {"Sc": "18 Co (6 at 2.78 and 12 at 3.12 Å) and 2 Hf at 3.31 Å", "Hf": "12 Co (6 at 2.76, 3 at 2.85 and 3 at 2.93 Å), 3 Hf at 3.05 Å and 1 Sc at 3.31 Å", "Co1": "6 Co at 2.40 Å and 6 Hf at 2.85 Å [icosahedron]", "Co2": "9 Co (3 at 2.39, 3 at 2.44 and 3 at 2.78 Å) and 3 Sc at 2.78 Å", "Co3": "7 Co at 2.39 to 2.44 Å, 3 Hf (2 at 2.76 and 1 at 2.93 Å) and 2 Sc at 3.12 Å [icosahedron]"}, "lowest_mixture_of_other_formulas": [{"formula": "Hf6Co23", "space_group": "Fm-3m", "share_of_atoms": 0.717, "formation_energy_eV_per_atom": -0.211, "structure_is_from": "the Materials Project"}, {"formula": "ScCo2", "space_group": "Fd-3m", "share_of_atoms": 0.239, "formation_energy_eV_per_atom": -0.275, "structure_is_from": "the Materials Project"}, {"formula": "ScHf5Co6", "space_group": "Immm", "share_of_atoms": 0.044, "formation_energy_eV_per_atom": -0.409, "structure_is_by_analogy": true}], "energy_above_that_mixture_meV_per_atom": 44}, "notes_on_the_results": {"notes": ["The relaxed crystal is itself among the listed phases, one from Alexandria."]}, "run_times": {"relaxation_and_ground_state": ["The learned potential PET-OMat, first guess at the structure, which DFT may not use (12 atoms): 9 s on 4 vCPUs (AMD EPYC).", "r²SCAN single point, 2 runs (12 atoms, spin-polarised): 33 s (64 k-points) and 57 s (256 k-points, light settings) on 4 vCPUs (AMD EPYC).", "r²SCAN relaxation, 7 runs (spin-polarised): from 12 s (12 atoms, 256 k-points, 2 steps) to 58 s (24 atoms, 128 k-points, 6 steps) on 16 vCPUs (AMD EPYC), summing to 4.0 min.", "r²SCAN single point, 8 runs (12 atoms): from 13 s (256 k-points, light settings) to 34 s (256 k-points, spin-polarised, light settings) on 4 vCPUs (AMD EPYC), summing to 3.5 min.", "r²SCAN single point, 12 runs (spin-polarised): from 15 s (12 atoms, 500 k-points) to 77 s (12 atoms, 256 k-points, light settings) on 16 vCPUs (AMD EPYC), summing to 6.2 min.", "r²SCAN single point with band energies (12 atoms, 500 k-points, bands at 154 k-points, spin-polarised): 31 s on 16 vCPUs (Intel Xeon).", "r²SCAN single point with density of states (12 atoms, 108 k-points, 864-point k-mesh for the density of states, spin-polarised): 17 s on 16 vCPUs (AMD EPYC).", "r²SCAN+SOC single point with density of states (12 atoms, 108 k-points, 864-point k-mesh for the density of states): 48 s on 16 vCPUs (AMD EPYC).", "Together these used 3.5 vCPU-hours."]}}